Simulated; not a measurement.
{"formula": "NiSnAs", "space_group": "P2_1/c", "property": "optical response and colour of a metal", "method": {"name": "r²SCAN", "program": "dft", "known_error": "In our tests on 21 metals, its reflectance near 633 nm missed the measured one by 4 percentage points in the median, but by 19 to 28 in copper, TiN and AuAl₂, and in an earlier test by 38 in VN."}, "notes": ["The spectrum is that of independent particles, without local fields or spin–orbit coupling. The free electrons' damping isn't calculated, but taken as 0.1 eV. The transitions between bands are smeared by 0.1 eV, and their lifetimes, which would smooth peaks and dips, are left out.", "A reflectance is a flat surface's at normal incidence, and the colour is that of its mirror reflection in daylight. They and ε are means over polarisations. The film is free-standing and has that mean ε, and the sunlight is AM1.5G. The sphere is far smaller than the wavelength, and a value for a range is a mean over photon energy.", "The lowest plasmon is taken as the first energy at which ε₁ rises through zero with an ε₂ under 2, or under 5 if that zero is sharp. The strongest peak of energy loss can lie far higher. Over 8 eV ε₁ often grazes zero, so the plasmon can be many eV wide, and another zero could have counted. Its energy hasn't been tested against measurement."], "values": {"unscreened_plasma_energy_of_free_electrons_eV": 2.44, "least_unscreened_plasma_energy_over_polarisations_eV": 2.05, "polarisation_of_plasmon_and_onset": "in the direction in which the crystal conducts best", "lowest_plasmon_eV": 17.17, "interband_onset_eV": null, "reflectance_percent": {"450 nm": 59, "550 nm": 57, "633 nm": 60, "650 nm": 59}, "permittivity_at_633_nm": {"ε1": 6.3, "ε2": 35}, "interband_ε2": {"0.5 eV": 32, "0.75 eV": 39, "1 eV": 32, "1.25 eV": 34, "1.5 eV": 38, "2 eV": 34, "3 eV": 25, "5 eV": 8.4}, "colour_CIELAB": {"L*": 81, "a*": 3, "b*": -1, "C*": 3}, "sunlight_absorbed_by_an_opaque_piece_percent": 41, "daylight_through_a_10_nm_film_percent": 15, "width_of_hyperbolic_range_eV": 0.0, "absorption_of_a_small_sphere_in_water_um2_per_um3": {"400 to 700 nm": 8.9, "700 to 1350 nm": 3.0}, "mean_interband_ε2_from_800_to_2500_nm": 36}, "structure": {"cell": {"a": 6.27, "b": 6.205, "c": 6.296, "beta": 117.91}, "sites": [["Ni", "4e", 0.2076, 0.0149, 0.2088], ["Sn", "4e", 0.3456, 0.6376, 0.1397], ["As", "4e", 0.1533, 0.1384, 0.8351]], "relaxed_in": "r²SCAN", "starting_structure": "a calculated one from the Alexandria database"}, "ground_state": {"method": "r²SCAN", "program": "dft", "energy_above_hull_meV_per_atom": 0, "magnetic_order": "none"}, "notes_on_the_results": {"notes": ["The free electrons' plasma energy is 2.44 eV (3.0 nearly perpendicular to the ab plane, 2.1 at 9° from a and 2.0 along b). The plasmon is given for light polarised in the direction in which the crystal conducts best. That polarisation's ε₁ first rises through zero at 0.41 eV, but with an ε₂ of 36 that is too damped to count as a plasmon. The lowest zero that is sharp, or has little loss, is the plasmon at 17.17 eV.", "Up to 8 eV, the mean ε₂ of the transitions between bands has local peaks of 39 at 0.8 eV and 38 at 1.5 eV. For light polarised in the direction in which the crystal conducts best, the ε₂ of the transitions between bands is already over 1 at 0.3 eV, the lowest energy that is looked at, so no onset is given. A clear window, in which it stays under 1 just above the plasmon, is looked for only where the plasmon lies under 5 eV.", "At 633 nm, depending on the polarisation, the reflectance runs from 56 to 62%, a contrast of 6 points.", "The absorption of a small sphere of it in water has no strong, clear peak between 0.5 and 5 eV, but rises to 63 μm² per μm³ by 5 eV. The sphere's plasmon needs ε₁ near −3.5 and a small ε₂.", "From 2.10 eV to 2.94 eV, ε₁ is negative for one polarisation and positive for another, and that is the widest of several such stretches. But to count as hyperbolic it has to be larger in size than ε₂ in both, and no such range is 0.05 eV wide. Within that stretch it comes nearest at 2.74 eV, where ε is −4.2 + 27i along b and 4.1 + 27i at 50° from c."]}, "run_times": {"this_property": ["r²SCAN single point with independent-particle optics (12 atoms, 288 k-points, 180 bands, k·p interpolation between the k-points): 92 s on 16 vCPUs (AMD EPYC)."]}}